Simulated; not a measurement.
{"property": "capture of carriers at a defect's level", "host": "α-quartz SiO₂", "formula": "SiO2", "space_group": "P3_221", "defect": "Al on a site of Si next to an interstitial Cu", "symbol": "Al_Si–Cu_i", "level": "(0/-1)", "method": "Every value is calculated by DFT, and not measured, in our plane-wave PAW DFT code. Each is under its method's name: the screened hybrid HSE06; DD-r²SCAN, which is r²SCAN with a share of 1/ε∞ = 0.417 of unscreened exact exchange; the middle-range hybrid HISS; or plain r²SCAN, whose gap is too narrow. The cell has 144 sites, on r²SCAN's lattice, with one mean-value k-point and smooth cutoffs centred on 510 eV (HSE06 and HISS) and 540 eV (DD-r²SCAN and r²SCAN). Each charge's start came from a search of many sites, shapes and spins in r²SCAN and HSE06, on an earlier build. HSE06 relaxed those starts. To find two states that a downhill path joins, one charge's structure is then given the other charge and relaxed. Each method relaxed both states at those spins, and followed each along the line through the minima, with closed shells kept unpolarised. Lower electronic states were searched for at both minima's structures, and not at the other points. The points take a looser SCF tolerance than the default, which moved a test's energy by under 0.2 meV. Where the carrier leaves its orbital on the defect, the difference of the two curves is extended as a straight line. Levels have Kumagai and Oba's correction (Phys. Rev. B 89, 195205), and count from that method's own band edges. The ions beyond the cell are added, as a second vibration that a point charge displaces, to the relaxation energies, Huang–Rhys factors, light, barriers and cross-sections. Cross-sections follow Alkauskas, Yan and Van de Walle (Phys. Rev. B 90, 075202), on each method's anharmonic curves. All take HSE06's electron–phonon coupling with the bands within 26 meV of the edge, uncorrected for the cell's charge, and a point charge's Sommerfeld factor at HSE06's harmonic mean mass. That analysis is by our own code. There is no spin–orbit coupling, dispersion term, vibrational entropy or narrowing of the gap by vibrations.", "lab_check": {"result": "This kind missed most of the marks that were set before it was compared with measurements. Only its levels passed. The figures are HSE06's, mostly for Si, Ge and GaN, and no gate oxide or silicon nitride was checked.", "levels": "Passed in HSE06 and DD-r²SCAN, and missed in the other two. 55 of 57 were found, and missed by 0.13 eV on average (10% of the gap), and by up to 0.67. DD-r²SCAN's missed by 0.13, HISS's by 0.18 and r²SCAN's by 0.28. Differences within a host missed by 0.14 eV, which is 90% of their mean size, though those over 0.2 eV had the right sign in 93% of pairs. The only three in oxides (Ga₂O₃ and ZnO) were all about 0.4 eV too shallow (34 to 71% of their depth). HSE06's gaps of GaN and AlN are 8% too narrow, and the other hybrids' 5 to 16% too wide. Oxides' gaps may be further off.", "relaxation_energies": "Missed. 20 were too large by 0.17 eV on average (53% of the measured mean), as an offset and not a factor, and the other hybrids' were larger still. In GaN about 0.07 eV of that comes from how the measured ones are defined. Changes within a host were good to 28%, and those over 0.1 eV had the right sign in 96% of pairs. Ten phonon energies were 37% too low, largely as they leave out the ions beyond the cell.", "light": "Missed. All 16 energies were too low, by 0.45 eV on average (17%; DD-r²SCAN's missed by 12% and HISS's by 11%) and by up to 1.3 in ZnO, though changes over 0.2 eV within a host all had the right sign. Ten widths in GaN were within 11% on average, but their order was unreliable.", "cross_sections": "Missed badly. 30 of 44 got a value. The 16 that release under three times their relaxation energy were off by a median factor of 10, and by up to 10⁵. The other 14 were off by a median factor of about 6,000, and by up to 10¹⁰ or more, nearly all too low, as were all 7 at attractive centres.", "barriers": "Missed. The cross-sections' own had a value for only 11, which missed by 0.02 eV on average, or as much as their size. Of the 16 classical barriers on the curves, 8 were under 0.1 eV, and the rest were 0.12 to 2.3 eV. So a high barrier or a small cross-section here doesn't show that the real capture is slow."}, "known_error": "A random sample, of 69 levels of 25 defects, was repeated in HSE06 in a cell about twice as large, at one k-point. In gaps over 2 eV the levels moved by 0.3% of the gap on average, the relaxation energies by 1.5% of their mean and the barriers by 5% of theirs. In narrower gaps those were 1.3%, 7% and 27%, the last mostly in a few cases. Cross-sections typically moved under twofold, but at worst by over 10⁵ (in Ge). By the later, fuller set of those repeats, about one in nine distances between the minima, and one in seven Huang–Rhys factors, moved by 10% or more. Searching 26 crossings in all coordinates changed their barriers by about 20% of their mean, and lowered 5 by over 0.1 eV. In a small cell, VASP's HSE06 repeated 172 sums of the two relaxation energies to 0.3% of their mean in the wider gaps, and to 0.5% in the narrower. In one more it ended in another electronic state, and was 55% higher. A barrier that rests on an extended curve is rough. Searching 61 defects again, with three times the random moves, found a lower state at 7 of their 183 stable charges (4%).", "definitions": "Q is the mass-weighted distance along the straight line from the higher charge's minimum (x = 0) to the lower's (x = 1). A charge's relaxation energy is its energy at the other's structure above its own minimum. Its phonon energy is from the cell's curvature along Q about that minimum, and its Huang–Rhys factor counts the phonons in its relaxation. A barrier on the curves is the least classical energy at which the two states meet, with the carrier at its band's edge. Tunnelling or a crossing off the line can make a real activation energy far lower, and a repulsive centre's field adds to it. Marcus's is (released − λ)²/4λ, for the mean relaxation energy λ, where the two are within twofold. A capture is inverted if it releases more than the final charge's relaxation energy. Light's energies are vertical ones, between the level and that band's edge. They're given where they lie in the gap and both charges keep the carrier on the defect, and don't show that it glows. A width is at half height, for a Gaussian. It takes one vibration along the line for all those in the cell, and so is narrower than they would give wherever soft and stiff ones both take part. A cross-section is for direct capture by many phonons alone, into one final structure, and is the coefficient over √(3kT/m), with the density-of-states mass. It leaves out capture through excited or hydrogen-like states, other vibrations, Auger capture and light, so a real one can be far larger. The carrier is taken to be in its band, though many oxides trap holes by themselves. A host's atom between the sites, with an empty site beside it, has sometimes just swung aside by about 1 Å, with its bonds whole. A small v is a vacancy.", "notes_with_values_in_HSE06_unless_they_name_another_method": ["Some of these results are doubtful; see the notes after them."], "band_gap_eV": {"HSE06": 7.82, "DD-r²SCAN": 10.58, "HISS": 8.97, "r²SCAN": 6.61}, "level_above_valence_band_eV": {"HSE06": 7.18, "DD-r²SCAN": 9.16, "HISS": 8.15, "r²SCAN": 6.14}, "distance_between_the_minima_u½Å": {"HSE06": 7.24, "DD-r²SCAN": 5.04, "HISS": 5.39, "r²SCAN": 8.25}, "longest_move_of_an_atom_Å": {"HSE06": 0.65, "DD-r²SCAN": 0.53, "HISS": 0.53, "r²SCAN": 0.81}, "part_of_each_relaxation_energy_from_ions_beyond_the_cell_eV": 0.33, "states": [{"charge": 0, "net_spin_μB": 0, "structure_in_HSE06": "One Al lies on a 4-fold site of Si, with 4 O at 1.70 to 1.78 Å. One Cu lies between the sites, with 3 O at 1.90 to 2.28 Å. Those two atoms are 2.67 Å apart.", "relaxation_energy_eV": {"HSE06": 2.91, "DD-r²SCAN": 3.24, "HISS": 3.2, "r²SCAN": 2.8}, "phonon_energy_meV": {"HSE06": 24, "DD-r²SCAN": 36, "HISS": 34, "r²SCAN": 22}, "Huang_Rhys_factor": {"HSE06": 110.0, "DD-r²SCAN": 83.0, "HISS": 87.0, "r²SCAN": 120.0}}, {"charge": -1, "net_spin_μB": 1, "structure_in_HSE06": "One Al lies on a 4-fold site of Si, with 4 O at 1.70 to 1.76 Å. One Cu lies between the sites, with 4 O at 2.07 to 2.54 Å and 1 Si at 2.30 Å. Those two atoms are 2.70 Å apart.", "relaxation_is_a_rough_one_from_an_extended_curve_in": "HSE06, DD-r²SCAN, HISS and r²SCAN", "relaxation_energy_eV": {"HSE06": 1.86, "DD-r²SCAN": 2.38, "HISS": 2.91, "r²SCAN": 2.16}, "phonon_energy_meV": {"HSE06": 23, "DD-r²SCAN": 34, "HISS": 32, "r²SCAN": 20}, "Huang_Rhys_factor": {"HSE06": 68.0, "DD-r²SCAN": 62.0, "HISS": 83.0, "r²SCAN": 92.0}}], "electron_capture": {"reaction": "Al_Si–Cu_i(0) + e⁻ → Al_Si–Cu_i(-1)", "centre": "neutral", "energy_released_eV": {"HSE06": 0.65, "DD-r²SCAN": 1.42, "HISS": 0.83, "r²SCAN": 0.47}, "barrier_rests_on_an_extended_curve_in": "HSE06, DD-r²SCAN, HISS and r²SCAN", "Marcus's_barrier_eV": {"HSE06": 0.32, "DD-r²SCAN": 0.17, "HISS": 0.41, "r²SCAN": 0.41}, "absorbed_light_that_frees_the_carrier_eV": {"HSE06": 3.55, "DD-r²SCAN": 4.66, "HISS": 4.03, "r²SCAN": 3.27}, "direct_multiphonon_cross_section_at_300_K_cm²": {"HSE06": 1.6e-18, "r²SCAN": 8.4e-21}, "in_HSE06": {"coupling_eV_per_u½Å": 0.1, "coupling_taken_at": "Al_Si–Cu_i(-1)", "Sommerfeld_factor_at_300_K": 1.0, "coefficient_at_300_K_cm³_per_s": 2.7e-11, "cross_section_cm²": {"150 K": 1e-22, "450 K": 5.4e-17}, "its_activation_energy_near_300_K_eV": 0.27}}, "hole_capture": {"reaction": "Al_Si–Cu_i(-1) + h⁺ → Al_Si–Cu_i(0)", "centre": "attractive", "energy_released_eV": {"HSE06": 7.18, "DD-r²SCAN": 9.16, "HISS": 8.15, "r²SCAN": 6.14}, "barrier_on_the_curves_eV": {"HSE06": "over 2.5", "DD-r²SCAN": "over 2.5", "HISS": "over 2.5", "r²SCAN": "not found, as too few points count"}, "Marcus's_barrier_eV": {"HSE06": 2.41, "DD-r²SCAN": "over 2.5", "HISS": 2.12, "r²SCAN": 1.35}, "emitted_light_eV": {"HSE06": 4.27, "DD-r²SCAN": 5.92, "HISS": 4.94, "r²SCAN": 3.34}, "its_width_at_0_K_eV": {"HSE06": 0.66, "DD-r²SCAN": 0.77, "HISS": 0.75, "r²SCAN": 0.61}, "doubts_on_the_cross_section": "An attractive centre often captures much faster through its hydrogen-like states.", "direct_multiphonon_cross_section_at_300_K_cm²": {"HSE06": "under 1e-24"}, "in_HSE06": {"coupling_eV_per_u½Å": 0.006, "coupling_taken_at": "Al_Si–Cu_i(-1)", "Sommerfeld_factor_at_300_K": 63.0}}, "agreement_between_methods": {"the_level_lies": {"in the gap's upper half": "HSE06, DD-r²SCAN, HISS and r²SCAN"}, "the_lower_barrier_on_the_curves_is": {"the electron's": "HSE06, DD-r²SCAN and HISS"}, "the_electron's_capture_is": {"not inverted": "HSE06, DD-r²SCAN, HISS and r²SCAN"}, "the_hole's_capture_is": {"inverted": "HSE06, DD-r²SCAN, HISS and r²SCAN"}, "range_of_λ_among_the_hybrids_as_percent_of_its_mean": 24}, "atoms_in_HSE06": {"orbital_that_takes_the_carrier": "By Löwdin's projections at x = 0.5 and one k-point, which can make like atoms differ, it has 39% on Cu1 (mostly s), 16% on Si1 (mostly p), 10% on O5 (mostly p) and 8% on O6 (mostly p), and 4% on the half of the atoms that is furthest from the defect.", "bonds_and_near_distances_that_change_most_Å_from_0_to_-1": ["O5–Cu1 1.954 → 2.528", "Si1–Cu1 2.770 → 2.305", "O3–Cu1 2.279 → 2.072", "O4–Cu1 1.903 → 2.071", "Si1–O6 1.620 → 1.721", "O5–Si1 1.657 → 1.721"], "columns": "atom | place at x = 0, in Å from the defect's middle | move to x = 1, in Å | moments at x = 0 and 1, in μB | Bader charges likewise", "nearest_atoms": ["Al1 | -0.59 -1.16 0.33 | 0.02 0.01 -0.03 | 0.00 0.00 | 2.59 2.59", "Cu1 | 0.59 1.16 -0.33 | 0.20 0.04 0.62 | 0.00 0.28 | 0.72 0.34", "O1 | -1.54 -1.64 1.64 | -0.02 0.00 -0.06 | 0.00 0.00 | -1.68 -1.68", "O2 | -0.52 -2.23 -0.99 | 0.01 -0.01 -0.01 | 0.00 0.00 | -1.68 -1.68", "O3 | 1.01 -0.72 0.89 | 0.00 -0.04 0.05 | 0.00 0.01 | -1.66 -1.65", "O4 | -1.16 0.39 -0.35 | 0.13 0.03 0.00 | 0.00 0.01 | -1.61 -1.65", "O5 | 2.19 2.17 -0.78 | 0.21 0.29 -0.40 | 0.00 0.15 | -1.64 -1.65", "O6 | 1.01 2.88 1.43 | 0.06 0.34 0.36 | 0.00 0.15 | -1.68 -1.65", "Si1 | 2.08 3.40 0.32 | -0.15 -0.20 -0.03 | 0.00 0.24 | 3.35 2.94"]}, "curves_in_HSE06": {"columns": "x | Q in u½Å | the cell's energy in eV above its own minimum, of Al_Si–Cu_i(0) | of Al_Si–Cu_i(-1). Brackets mark a point that the curve leaves out, as one charge's electrons are changing their state there or before it, and a dash one that wasn't obtained.", "points": ["-0.75 | -5.46 | 2.612 | (3.626)", "-0.57 | -4.11 | 1.414 | (2.471)", "-0.39 | -2.79 | 0.621 | (1.699)", "-0.21 | -1.49 | 0.168 | (1.246)", "0.00 | 0.00 | 0.000 | (1.026)", "0.17 | 1.21 | 0.095 | (0.977)", "0.33 | 2.41 | 0.353 | 0.878", "0.50 | 3.62 | 0.746 | 0.635", "0.67 | 4.83 | 1.252 | 0.331", "0.83 | 6.03 | 1.862 | 0.091", "1.00 | 7.24 | 2.577 | 0.000", "1.21 | 8.77 | 3.634 | 0.160", "1.41 | 10.18 | 4.767 | 0.601", "1.62 | 11.73 | 6.165 | 1.390", "1.85 | 13.41 | 7.865 | 2.581"]}, "host_crystal": {"primitive_cell_Å": ["4.9192 0.0000 0.0000", "-2.4596 4.2602 0.0000", "0.0000 0.0000 5.4160"], "supercell_matrix": [[-2, 1, 0], [-2, -3, 0], [2, 1, 2]], "nearest_image_Å": 13, "means_over_directions_in_r²SCAN": {"optical_permittivity": 2.4, "static_permittivity": 4.5, "mean_longitudinal_optical_phonon_meV": 124}, "masses_of_one_band_and_valley_in_HSE06": {"electron": {"density_of_states": 0.49, "harmonic_mean": 0.49}, "hole": {"density_of_states": 4.2, "harmonic_mean": 3.0}}}, "notes_on_the_results": {"notes_with_values_in_HSE06_unless_they_name_another_method": ["This Al_Si–Cu_i(0) lies 0.15 eV above the lowest that was found at that charge, and so is metastable. The level between the two charges' lowest states is at 7.32 eV from the valence band's edge.", "Al_Si–Cu_i(-1) is never the lowest charge (a negative U), by at least 0.53 eV: 0 and -2 are equal at 6.79 eV from the valence band's edge.", "In HSE06 and r²SCAN an atom moves by over 0.6 Å, so one straight vibration describes the change only roughly.", "In DD-r²SCAN and HISS an atom ended over 0.25 Å from its start, so the values are for another structure than HSE06's.", "In HISS the curves leave out one or more points at or between the minima, from where the energy or slope breaks from their trend, so barriers beyond that are less sure.", "A level that involves a strongly relaxed state can depend on the cell. "]}, "run_times": ["HSE06 relaxation and search for lower electronic states in our DFT code, 4 runs (145 atoms): 17 to 37 s each on one H100.", "HSE06 in our DFT code: both charges' relaxations, the points of both curves, and the searches for lower electronic states (145 atoms): 170 s on one H100.", "HSE06 relaxation of the perfect supercell, and band edges in the primitive cell, in our DFT code (144 atoms): 15 s on one H200.", "HSE06 electron–phonon couplings with the band edges in our DFT code (145 atoms): 86 s on one H100.", "DD-r²SCAN in our DFT code: both charges' relaxations, the points of both curves, and the searches for lower electronic states (145 atoms): 225 s on one H100.", "DD-r²SCAN relaxation of the perfect supercell, and band edges in the primitive cell, in our DFT code (144 atoms): 14 s on one H200.", "HISS in our DFT code: both charges' relaxations, the points of both curves, and the searches for lower electronic states (145 atoms): 247 s on one H100.", "HISS relaxation of the perfect supercell, and band edges in the primitive cell, in our DFT code (144 atoms): 24 s on one H200.", "r²SCAN in our DFT code: both charges' relaxations, the points of both curves, and the searches for lower electronic states (145 atoms): 627 s on 32 vCPUs (AMD EPYC 9755).", "r²SCAN relaxation of the perfect supercell, and band edges in the primitive cell, in our DFT code (144 atoms): 10 s on 32 vCPUs (AMD EPYC)."]}